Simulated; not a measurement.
{"material": "amorphous Mo₅₅Ni₃₄Co₁₁", "nominal_atomic_percent": {"Co": 11.0, "Mo": 55.0, "Ni": 34.0}, "how_its_cells_were_made": "The learned potential PET-OMat-S 1.0 cooled 6 melts of about 100 atoms (starting temperature 1900 to 2300 K) at 15 to 150 K/ps, with its pressure corrected to DFT's, to 45% of their starting temperature, and then to 300 K in a few ps. VASP, in r²SCAN at one k-point, with collinear spin from a ferromagnetic start, then relaxed each glass's atoms and volume at 0 K. So fast a quench leaves more disorder than a real glass has, and the composition may really crystallise or unmix.", "cell": "Number 4 of 6. One cell's values scatter about the glass's.", "atoms_in_the_cell": {"Co": 12, "Mo": 56, "Ni": 35}, "structure": {"method": "A learned potential's quench, relaxed in r²SCAN by VASP.", "cubic_cell_side_angstrom": 11.146, "positions_angstrom": {"Co": [[3.09, 6.66, 3.04], [6.22, 7.21, 5.11], [8.93, 0.66, 1.2], [0.17, 8.4, 10.65], [8.43, 4.78, 7.46], [4.11, 0.18, 6.55], [0.94, 4.66, 8.73], [8.96, 5.28, 0.61], [0.32, 2.33, 8.37], [10.36, 3.76, 3.93], [11.11, 1.85, 6.03], [10.36, 0.16, 7.87]], "Mo": [[2.35, 9.37, 9.46], [6.83, 8.99, 8.76], [2.85, 0.89, 0.41], [7.79, 2.9, 0.45], [0.11, 1.3, 3.81], [5.64, 5.63, 3.33], [2.15, 8.44, 6.93], [6.22, 2.67, 3.89], [5.94, 4.75, 7.64], [6.45, 9.88, 6.3], [9.51, 1.43, 10.03], [3.65, 3.97, 3.31], [1.45, 5.11, 1.79], [8.88, 0.36, 5.82], [4.1, 8.62, 5.3], [2.11, 3.44, 6.73], [4.22, 7.36, 9.59], [1.34, 7.73, 4.51], [1.43, 4.63, 4.49], [3.21, 9.18, 2.88], [7.75, 7.05, 6.94], [0.04, 8.97, 8.28], [10.28, 5.9, 2.65], [0.18, 0.79, 1.23], [5.97, 9.11, 3.61], [6.52, 1.56, 6.37], [4.68, 0.16, 4.24], [2.69, 2.77, 9.32], [10.67, 4.27, 6.65], [10.41, 7.3, 5.91], [4.18, 5.5, 1.05], [7.73, 9.78, 1.86], [7.03, 2.36, 9.02], [1.74, 9.81, 0.85], [8.52, 3.22, 5.29], [8.9, 7.11, 9.67], [10.18, 3.26, 1.47], [1.68, 0.29, 7.25], [7.74, 7.05, 2.68], [6.67, 5.77, 0.61], [2.78, 1.86, 4.88], [8.36, 8.78, 4.83], [5.11, 7.97, 1.46], [9.82, 4.0, 9.58], [0.87, 3.05, 10.94], [2.67, 7.48, 0.45], [3.46, 5.3, 8.02], [4.65, 9.81, 10.53], [3.75, 6.0, 5.46], [4.58, 2.43, 7.82], [5.15, 1.71, 10.78], [0.83, 0.32, 9.81], [10.96, 9.97, 5.6], [9.27, 9.82, 10.09], [0.07, 5.98, 10.98], [7.06, 11.12, 10.68]], "Ni": [[8.85, 5.76, 4.82], [2.27, 10.39, 5.02], [0.81, 7.7, 1.98], [5.07, 4.23, 10.08], [6.75, 4.84, 5.4], [2.36, 0.4, 2.84], [9.51, 10.74, 3.44], [1.39, 6.05, 6.67], [4.24, 1.76, 2.38], [8.69, 1.97, 3.17], [3.46, 0.42, 9.05], [4.37, 9.42, 7.91], [7.53, 4.66, 9.72], [7.95, 4.37, 2.79], [6.43, 6.59, 9.31], [10.3, 9.74, 1.3], [1.62, 6.96, 9.08], [10.09, 8.31, 3.31], [6.64, 1.2, 1.9], [10.52, 6.34, 8.19], [9.09, 2.31, 7.54], [3.32, 3.31, 0.67], [7.2, 0.19, 4.04], [5.22, 7.28, 7.27], [4.69, 3.62, 5.67], [1.65, 2.67, 2.39], [5.68, 3.54, 1.52], [5.05, 10.66, 1.63], [9.34, 7.68, 0.87], [5.69, 0.17, 8.51], [7.08, 8.31, 11.12], [8.96, 9.21, 7.35], [0.67, 9.95, 3.18], [8.0, 0.13, 8.19], [2.56, 5.12, 10.43]]}}, "density": {"method": "The volume that VASP's r²SCAN gave after the learned potential's quench.", "known_error": "Against 31 measured amorphous metals it was 3% high on average, and its root-mean-square error in a change was 9%.", "g_per_cm3": 9.75}}